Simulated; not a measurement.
{"material": "amorphous SiO₂/largely crystalline HfO₂ with an oxide layer of 75% Sr and 25% Y", "family": "dipole layers between amorphous silica and largely crystalline hafnia", "design": {"dopant": "Y", "codopant": "Sr", "share": 75}, "added_cations_1e14_per_cm2": {"Sr": 5.44, "Y": 1.81}, "method": "Learned potentials made this structure. NEP89 quenched the two films, and PET-MAD relaxed them, and then, with every mass set to 25 u, melted the middle of the stack at 5000 K, held it at 3200 K for 4.5 ps, cooled it to 1400 K in 9 ps and then to 100 K, and relaxed it. r²SCAN at 500 eV (PAW, Γ point, dipole correction) then relaxed it for up to 12 steps, towards 0.12 eV/Å. Atoms tagged 0 stayed where the potentials put them, and those tagged 2 moved as one body. The undoped stacks' and crystalline oxides' values were calculated beforehand in the DFT code, with the same PAW files. A threshold shift is the vacuum step of a blank, which is the same stack with a layer of HfO₂, less this stack's.", "check_against_measurements": "This method missed its check: for six elements, differences between mean shifts were 0.32 V off, where 0.25 was allowed and predicting no change gives 0.44. That supports a large change's direction, and not its size. The other quantities are unchecked. Measured with Sr alone, in other stacks: the most negative of five caps of unknown dose (Kirsch et al., Applied Physics Letters, 2008), whose shifts were 0.25 to 0.6 V in size (Sivasubramani et al., VLSI Symposium 2007). Measured with Y alone, in other stacks: −0.14 V for 0.1 nm of its oxide, and −0.22 V for 0.7 nm (Zheng et al., IEEE Transactions on Electron Devices, 2022).", "limits": "There is no silicon channel, gate metal or fixed charge, and the layer was put at the interface by hand. The potentials have no explicit long-range electrostatics. PET-MAD's energies favour large dipoles more than r²SCAN's do, so it probably exaggerates differences between layers. The slab's free faces can set its gap. The melt's height is fixed by an assumed volume for each oxide, which the added thickness mostly repeats.", "note": "This is one small glass. Its step scatters from glass to glass by 0.6 to 1.2 V, depending on the layer, so only the mean of many is a prediction. A state's shares are as the DFT code divides it among the atoms, and another division would give other shares.", "zero_of_the_shifts": "The blank only adds HfO₂ to HfO₂, which should shift nothing, yet its vacuum step lies 0.26 ± 0.05 V from that of the stack with no layer, for an unknown cause. So the zero of these shifts is unsure by about that much, and those from the blank were mostly more negative than the measured ones.", "threshold_shift_of_all_cells_V": {"mean": -1.021, "standard_error": 0.069, "cells": 126, "mean_from_the_stack_with_no_layer": -0.76}, "r2SCAN": {"vacuum_step_hafnia_less_silica_eV": -1.448, "slab_gap_eV": 3.56, "highest_filled_state_shares": {"O": 0.94, "Si": 0.05, "Hf": 0.0, "Sr": 0.01, "Y": 0.0}, "lowest_empty_state_shares": {"O": 0.43, "Si": 0.0, "Hf": 0.56, "Sr": 0.0, "Y": 0.0}, "threshold_shift_V": 0.432, "largest_force_left_eV_per_angstrom": 0.283, "dopants": {"Sr": {"effective_coordination_number": 5.63, "oxygen_bond_angstrom": 2.557, "share_of_its_oxygens_on_Si": 0.44, "share_of_its_oxygens_on_Hf": 0.66}, "Y": {"effective_coordination_number": 5.55, "oxygen_bond_angstrom": 2.277, "share_of_its_oxygens_on_Si": 0.33, "share_of_its_oxygens_on_Hf": 0.92}}, "Si_O_Si_bridges": 44, "oxygens_on_one_Si": 9, "O_O_bonds": 0}, "structure_from_the_learned_potentials": {"cell_angstrom": [10.5, 10.5, 29.0], "elements": "O Si O O O Si Si Si Si O O Si O O O O Si O O O O O O Si O Si O O O O O Si O O O O Si O O Si O O Si O Si Si O O O Si Si Si Si O Si Si O Si O O O Si Si O O O O O O O O O O Hf O O O Hf Hf Hf O O O Hf O O O O Hf Hf Hf Hf O Hf Hf O O O O O Hf Hf O O O Hf Hf Hf O O O O O O O Hf O O O O O O O Hf O O Hf Hf Hf O O Hf O O O O Hf O O O O O O Hf Sr O Y Sr O Sr Sr O Sr O O Y O O O Sr O", "tags": "10011101111111000001100011010111011110101011100001010001110100000111000122221112212121111111212211222121222122221112111221121212211122112211221211111111111111111", "positions_angstrom": [[4.847, 9.693, 12.071], [4.524, 10.298, 5.76], [1.972, 4.996, 6.306], [3.405, 10.473, 9.896], [1.925, 5.709, 10.616], [2.708, 2.825, 12.271], [3.104, 3.962, 6.877], [0.591, 6.145, 11.456], [6.04, 9.268, 10.981], [1.053, 8.709, 10.013], [7.659, 6.256, 13.042], [1.019, 8.932, 11.619], [1.294, 2.495, 12.985], [7.528, 2.984, 10.278], [4.598, 0.019, 7.398], [3.506, 0.895, 5.097], [0.924, 6.164, 6.772], [7.426, 4.479, 6.153], [9.435, 8.549, 8.47], [10.368, 5.042, 12.343], [7.653, 9.246, 11.509], [1.912, 10.171, 6.702], [0.801, 6.593, 8.341], [9.848, 1.529, 6.105], [0.958, 7.487, 12.403], [6.654, 6.216, 11.766], [3.828, 8.836, 5.536], [8.49, 1.27, 11.946], [4.62, 3.964, 6.209], [3.329, 4.031, 13.164], [2.609, 3.274, 10.72], [0.038, 7.664, 9.249], [3.237, 8.404, 8.055], [3.637, 1.499, 12.18], [5.423, 5.21, 12.187], [4.094, 6.466, 14.127], [3.571, 0.032, 11.533], [7.57, 10.186, 7.354], [6.405, 2.519, 12.619], [2.565, 8.672, 6.58], [10.187, 9.786, 12.003], [9.697, 3.078, 6.511], [7.015, 1.823, 11.322], [5.961, 7.638, 11.544], [4.522, 5.032, 13.492], [2.15, 1.126, 5.98], [9.974, 0.565, 7.418], [9.91, 5.659, 6.388], [6.497, 2.114, 6.741], [2.165, 4.395, 9.581], [7.138, 0.727, 6.17], [8.832, 10.307, 11.306], [8.919, 4.444, 6.859], [8.658, 4.427, 8.478], [4.135, 9.626, 8.683], [7.322, 4.344, 9.387], [5.452, 9.014, 9.454], [3.849, 6.686, 15.765], [6.092, 4.233, 8.356], [2.254, 9.786, 12.174], [2.488, 2.455, 6.876], [8.942, 10.105, 8.236], [6.124, 3.7, 6.812], [1.508, 7.546, 6.098], [8.492, 1.073, 5.325], [7.242, 5.584, 10.393], [9.026, 0.222, 9.738], [9.936, 6.772, 10.452], [3.309, 4.565, 8.342], [6.03, 0.002, 5.224], [0.724, 1.404, 5.248], [0.785, 3.865, 9.041], [3.572, 2.729, 22.085], [5.322, 3.846, 22.366], [0.075, 5.256, 21.884], [5.315, 5.217, 23.835], [7.313, 9.417, 17.845], [7.204, 2.868, 19.533], [1.324, 5.677, 16.788], [7.074, 1.263, 23.476], [7.072, 0.006, 21.894], [8.437, 1.105, 19.464], [1.82, 10.467, 23.848], [8.253, 4.879, 17.293], [7.069, 7.98, 22.077], [5.487, 3.932, 20.353], [10.214, 9.325, 17.879], [0.126, 1.196, 15.524], [6.563, 6.71, 20.163], [3.647, 1.316, 19.685], [0.221, 3.261, 18.859], [6.947, 3.17, 14.39], [3.56, 5.257, 21.885], [1.253, 2.715, 15.138], [8.825, 3.845, 22.369], [8.818, 5.22, 23.836], [1.533, 9.043, 20.215], [8.509, 4.059, 15.271], [8.827, 10.467, 23.846], [5.322, 10.468, 23.849], [5.319, 9.098, 22.376], [3.527, 4.81, 19.655], [3.569, 0.005, 21.892], [5.708, 8.648, 20.222], [0.074, 2.73, 22.087], [3.565, 6.508, 23.47], [1.822, 3.847, 22.373], [0.047, 10.236, 19.656], [0.073, 0.007, 21.888], [0.068, 7.981, 22.08], [5.326, 2.41, 23.896], [1.814, 7.66, 23.9], [8.788, 3.845, 20.274], [10.383, 7.071, 16.128], [6.59, 3.962, 17.932], [3.573, 1.26, 23.476], [7.907, 6.584, 18.764], [10.162, 5.278, 18.091], [7.858, 6.46, 16.055], [1.824, 2.41, 23.903], [5.32, 7.657, 23.898], [5.412, 4.339, 14.705], [8.579, 9.125, 15.399], [7.067, 6.51, 23.465], [2.269, 6.11, 18.705], [7.064, 5.256, 21.88], [7.092, 10.13, 19.642], [8.82, 9.098, 22.372], [0.074, 1.259, 23.476], [1.046, 1.445, 19.373], [3.714, 3.032, 18.659], [8.678, 8.092, 17.021], [7.076, 2.731, 22.082], [8.815, 7.66, 23.897], [4.892, 6.298, 19.357], [1.721, 4.001, 20.273], [1.818, 9.098, 22.373], [3.567, 7.981, 22.086], [3.51, 5.2, 16.415], [2.434, 7.436, 16.106], [1.818, 5.218, 23.846], [8.823, 2.41, 23.903], [8.824, 9.068, 20.302], [0.068, 6.512, 23.47], [0.191, 6.759, 19.918], [3.524, 0.098, 18.346], [4.501, 3.134, 16.553], [6.474, 8.095, 14.389], [6.282, 0.601, 10.626], [0.85, 9.364, 15.516], [8.512, 0.895, 16.61], [5.031, 7.595, 16.306], [3.698, 8.247, 18.447], [3.058, 2.139, 15.439], [1.298, 3.509, 17.233], [9.501, 5.849, 14.323], [0.801, 4.762, 15.053], [6.399, 1.962, 15.73], [5.733, 1.236, 19.685], [10.2, 2.974, 10.896], [8.964, 2.981, 17.85]]}, "structure_after_r2SCAN": {"cell_angstrom": [10.5, 10.5, 29.0], "elements": "O Si O O O Si Si Si Si O O Si O O O O Si O O O O O O Si O Si O O O O O Si O O O O Si O O Si O O Si O Si Si O O O Si Si Si Si O Si Si O Si O O O Si Si O O O O O O O O O O Hf O O O Hf Hf Hf O O O Hf O O O O Hf Hf Hf Hf O Hf Hf O O O O O Hf Hf O O O Hf Hf Hf O O O O O O O Hf O O O O O O O Hf O O Hf Hf Hf O O Hf O O O O Hf O O O O O O Hf Sr O Y Sr O Sr Sr O Sr O O Y O O O Sr O", "tags": "10011101111111000001100011010111011110101011100001010001110100000111000122221112212121111111212211222121222122221112111221121212211122112211221211111111111111111", "positions_angstrom": [[4.847, 9.626, 12.067], [4.524, 10.298, 5.76], [1.972, 4.996, 6.306], [3.384, 10.419, 9.913], [1.832, 5.587, 10.627], [2.53, 2.693, 12.12], [3.104, 3.962, 6.877], [0.447, 6.023, 11.379], [6.036, 9.229, 10.939], [1.026, 8.648, 10.04], [7.195, 5.707, 13.015], [0.961, 8.816, 11.645], [1.064, 2.344, 12.692], [7.581, 2.808, 10.078], [4.598, 0.019, 7.398], [3.506, 0.895, 5.097], [0.924, 6.164, 6.772], [7.426, 4.479, 6.153], [9.435, 8.549, 8.47], [10.114, 4.922, 12.158], [7.651, 9.171, 11.426], [1.912, 10.171, 6.702], [0.801, 6.593, 8.341], [9.848, 1.529, 6.105], [0.786, 7.35, 12.378], [6.348, 6.032, 11.656], [3.828, 8.836, 5.536], [8.38, 1.2, 11.952], [4.62, 3.964, 6.209], [2.954, 3.992, 12.997], [2.574, 3.12, 10.557], [0.013, 7.645, 9.234], [3.237, 8.404, 8.055], [3.51, 1.4, 12.181], [4.916, 5.265, 11.857], [3.605, 6.523, 13.847], [3.524, -0.077, 11.552], [7.57, 10.186, 7.354], [6.299, 2.69, 12.298], [2.565, 8.672, 6.58], [10.16, 9.732, 12.027], [9.697, 3.078, 6.511], [6.978, 1.77, 11.204], [5.975, 7.574, 11.532], [4.072, 5.102, 13.217], [2.15, 1.126, 5.98], [9.974, 0.565, 7.418], [9.91, 5.659, 6.388], [6.497, 2.114, 6.741], [2.135, 4.339, 9.527], [7.138, 0.727, 6.17], [8.812, 10.259, 11.313], [8.919, 4.444, 6.859], [8.658, 4.427, 8.478], [4.135, 9.626, 8.683], [7.325, 4.251, 9.357], [5.432, 8.951, 9.431], [3.477, 6.664, 15.515], [6.092, 4.233, 8.356], [2.252, 9.594, 12.194], [2.488, 2.455, 6.876], [8.942, 10.105, 8.236], [6.124, 3.7, 6.812], [1.508, 7.546, 6.098], [8.492, 1.073, 5.325], [7.138, 5.432, 10.397], [9.049, 0.209, 9.751], [9.846, 6.731, 10.375], [3.309, 4.565, 8.342], [6.03, 0.002, 5.224], [0.724, 1.404, 5.248], [0.773, 3.871, 8.902], [3.132, 2.653, 21.673], [4.882, 3.77, 21.954], [-0.365, 5.18, 21.472], [4.875, 5.141, 23.423], [6.952, 9.46, 17.387], [6.765, 2.79, 19.152], [0.992, 5.623, 16.53], [6.635, 1.187, 23.064], [6.633, -0.07, 21.482], [8.133, 1.007, 19.21], [1.381, 10.391, 23.436], [7.919, 4.834, 16.993], [6.63, 7.904, 21.665], [5.03, 3.773, 19.95], [9.824, 9.342, 17.499], [-0.172, 1.169, 15.209], [6.213, 6.713, 19.776], [3.066, 1.25, 19.163], [-0.2, 3.164, 18.513], [6.717, 3.613, 13.984], [3.12, 5.181, 21.472], [0.958, 2.691, 14.866], [8.386, 3.769, 21.957], [8.379, 5.144, 23.424], [1.09, 8.994, 19.815], [8.364, 4.069, 15.035], [8.388, 10.391, 23.434], [4.883, 10.392, 23.437], [4.88, 9.022, 21.964], [3.141, 4.705, 19.261], [3.129, -0.071, 21.48], [5.318, 8.621, 19.79], [-0.365, 2.654, 21.675], [3.126, 6.432, 23.058], [1.383, 3.771, 21.961], [-0.41, 10.222, 19.283], [-0.366, -0.068, 21.476], [-0.372, 7.906, 21.668], [4.886, 2.334, 23.484], [1.375, 7.584, 23.487], [8.347, 3.8, 19.877], [10.062, 7.031, 15.932], [6.209, 3.958, 17.579], [3.134, 1.184, 23.064], [7.588, 6.565, 18.407], [9.812, 5.14, 17.799], [7.528, 6.422, 15.735], [1.385, 2.334, 23.491], [4.88, 7.582, 23.486], [5.025, 4.518, 14.421], [8.249, 9.034, 14.975], [6.627, 6.434, 23.053], [1.873, 6.067, 18.432], [6.625, 5.18, 21.468], [6.689, 10.11, 19.21], [8.38, 9.022, 21.96], [-0.366, 1.183, 23.064], [0.767, 1.352, 19.013], [3.318, 2.958, 18.193], [8.318, 8.099, 16.653], [6.636, 2.655, 21.67], [8.376, 7.584, 23.485], [4.544, 6.197, 19.065], [1.344, 3.872, 19.873], [1.378, 9.022, 21.961], [3.128, 7.905, 21.674], [3.154, 5.173, 16.157], [2.091, 7.419, 15.913], [1.379, 5.142, 23.434], [8.384, 2.334, 23.491], [8.4, 8.944, 19.894], [-0.372, 6.436, 23.058], [-0.287, 6.75, 19.519], [3.067, 0.012, 17.838], [4.276, 3.122, 16.147], [6.094, 8.011, 14.169], [6.233, 0.519, 10.582], [0.64, 9.407, 15.361], [8.095, 0.925, 16.015], [4.691, 7.524, 16.052], [3.266, 8.17, 18.229], [2.748, 2.09, 15.152], [0.905, 3.425, 16.915], [9.295, 5.87, 14.098], [0.568, 4.776, 14.754], [6.163, 2.245, 15.216], [5.353, 1.161, 19.158], [10.148, 2.813, 10.63], [8.538, 2.86, 17.512]]}, "run_times": ["melt and quench of 2 cells with the learned potential PET-MAD, 64 runs (161 atoms): 2,506 to 7,075 s each on 4 vCPUs (AMD EPYC, Intel Xeon).", "r²SCAN relaxation, 128 runs (161 atoms): 135 to 1,122 s each on 16 vCPUs (AMD EPYC, Intel Xeon).", "HSE06 single point, 4 runs (161 atoms): 545 to 1,214 s each on 16 vCPUs (AMD EPYC, Intel Xeon)."]}